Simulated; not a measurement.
{"formula": "Cr3GaC2", "space_group": "P6_3/mmc", "property": "optical response and colour of a metal", "method": {"name": "r²SCAN", "program": "dft", "known_error": "In our tests on 21 metals, its reflectance near 633 nm missed the measured one by 4 percentage points in the median, but by 19 to 28 in copper, TiN and AuAl₂, and in an earlier test by 38 in VN."}, "notes": ["The spectrum is that of independent particles, without local fields or spin–orbit coupling. The free electrons' damping isn't calculated, but taken as 0.1 eV. The transitions between bands are smeared by 0.1 eV, and their lifetimes, which would smooth peaks and dips, are left out.", "A reflectance is a flat surface's at normal incidence, and the colour is that of its mirror reflection in daylight. They and ε are means over polarisations. The film is free-standing and has that mean ε, and the sunlight is AM1.5G. The sphere is far smaller than the wavelength, and a value for a range is a mean over photon energy. The dip is the lowest clear local minimum from 390 to 750 nm, and its place is only rough.", "These are the figures of the magnetic order that is given, and can change much with that order. The plasma energy and colour can be far off if the moments are false.", "The lowest plasmon is taken as the first energy at which ε₁ rises through zero with an ε₂ under 2, or under 5 if that zero is sharp. The strongest peak of energy loss can lie far higher. Over 8 eV ε₁ often grazes zero, so the plasmon can be many eV wide, and another zero could have counted. Its energy hasn't been tested against measurement.", "The remaining notes are on the crystal's structure and ground state.", "r²SCAN puts the magnetic metals Cr, Fe and Co too low in energy beside many of their compounds, so one that has been made can seem unstable, most of all where that element is among its competing phases.", "r²SCAN can give a metal moments that are too large, or that the real one lacks, and can choose the wrong order."], "values": {"unscreened_plasma_energy_of_free_electrons_eV": 3.28, "least_unscreened_plasma_energy_over_polarisations_eV": 2.36, "polarisation_of_plasmon_and_onset": "across c", "lowest_plasmon_eV": 12.92, "interband_onset_eV": null, "reflectance_percent": {"450 nm": 44, "550 nm": 47, "633 nm": 48, "650 nm": 49}, "permittivity_at_633_nm": {"ε1": 3.7, "ε2": 17}, "dip_in_reflectance": {"wavelength_nm": 390, "reflectance_percent": 43}, "interband_ε2": {"0.5 eV": 66, "0.75 eV": 47, "1 eV": 30, "1.25 eV": 28, "1.5 eV": 21, "2 eV": 16, "3 eV": 14, "5 eV": 12}, "colour_CIELAB": {"L*": 74, "a*": -2, "b*": 2, "C*": 3}, "sunlight_absorbed_by_an_opaque_piece_percent": 47, "daylight_through_a_10_nm_film_percent": 26, "width_of_hyperbolic_range_eV": 0.0, "absorption_of_a_small_sphere_in_water_um2_per_um3": {"400 to 700 nm": 14, "700 to 1350 nm": 5.8}, "mean_interband_ε2_from_800_to_2500_nm": 36}, "structure": {"cell": {"a": 2.974, "c": 17.065}, "sites": [["Cr", "2a", 0, 0, 0], ["Cr", "4f", "1/3", "2/3", 0.1271], ["Ga", "2b", 0, 0, 0.25], ["C", "4f", "1/3", "2/3", 0.5705]], "relaxed_in": "r²SCAN", "starting_structure": "a calculated one from the Open Quantum Materials Database"}, "ground_state": {"method": "r²SCAN", "program": "dft", "energy_above_hull_meV_per_atom": 8, "magnetic_order": "ferrimagnetic"}, "notes_on_the_results": {"notes": ["The free electrons' plasma energy is 3.28 eV (3.7 across c and 2.4 along c). The plasmon is given for light polarised across c, where the crystal conducts best. That polarisation's ε₁ first rises through zero at 1.53 eV, but with an ε₂ of 19 that is too damped to count as a plasmon. The lowest zero that is sharp, or has little loss, is the plasmon at 12.92 eV.", "For light polarised across c, the ε₂ of the transitions between bands is already over 1 at 0.3 eV, the lowest energy that is looked at, so no onset is given. A clear window, in which it stays under 1 just above the plasmon, is looked for only where the plasmon lies under 5 eV.", "The absorption of a small sphere of it in water has no strong, clear peak between 0.5 and 5 eV, but rises to 41 μm² per μm³ by 5 eV. The sphere's plasmon needs ε₁ near −3.5 and a small ε₂.", "From 0.3 eV, the lowest energy that is looked at, to 1.52 eV, ε₁ is negative for one polarisation and positive for another, and that is the widest of several such stretches. But to count as hyperbolic it has to be larger in size than ε₂ in both, and no such range is 0.05 eV wide. Within that stretch it comes nearest at 0.36 eV, where ε is −41 + 92i across c and 33 + 77i along c."]}, "run_times": {"this_property": ["r²SCAN single point with independent-particle optics (12 atoms, 867 k-points, 74 empty bands, spin-polarised): 11 min on 16 vCPUs (AMD EPYC)."]}}